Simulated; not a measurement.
{"formula": "Tl2HgBr8", "space_group": "C2/m", "property": "effective masses", "method": {"name": "r²SCAN+rVV10 without spin–orbit coupling or phonons, as the bare bands' conductivity masses, averaged over each edge's carriers at 300 K", "program": "The DFT code and BoltzTraP2 26.3.1", "known_error": "In our tests against HSE06 with spin–orbit coupling, r²SCAN's mean masses were 8% off for the electrons of 12 semiconductors and 13% off for the holes of nine, which were mostly too light."}, "notes": ["A carrier's mass is the harmonic mean over directions.", "The distance to the next band is the least at one k-point, among the states within 0.1 eV of the edge.", "Spin–orbit coupling on its heavy atoms can change the masses markedly.", "Coordinates of k are in the reciprocal axes of the conventional cell.", "The remaining notes are on the crystal's structure and ground state.", "The gap of a halide in r²SCAN+rVV10 is typically 25 to 35% too narrow, by our tests."], "caution": "The crystal's structure or ground state is in some doubt; see the notes after the results.", "values": {"electron_mass_mₑ": 0.39, "electron_masses_by_direction_mₑ": {"along a": 0.28, "along b": 0.38, "normal to the ab plane": 0.62}, "electron_density_of_states_mass_mₑ": 0.38, "effective_density_of_conduction_states_at_300_K_per_cm3": 5.9e+18, "conduction_bottom_at": "Γ", "distance_to_the_next_conduction_band_eV": 0.4, "hole_mass_mₑ": 1.8, "hole_masses_by_direction_mₑ": {"along b": 0.75, "at 24° from [10−1]": 4.2, "at 16° from [101]": 21}, "hole_density_of_states_mass_mₑ": 4.7, "effective_density_of_valence_states_at_300_K_per_cm3": 2.6e+20, "valence_top_at": "near k = (0.5, 0, −0.13)", "distance_to_the_next_valence_band_eV": 0.0}, "structure": {"cell": {"a": 14.177, "b": 7.833, "c": 6.643, "beta": 92.96}, "sites": [["Tl", "4i", 0.1824, 0, 0.6107], ["Hg", "2a", 0, 0, 0], ["Br", "4i", 0.1832, 0, 0.2189], ["Br", "4i", 0.3539, 0, 0.7382], ["Br", "8j", 0.0768, 0.2461, 0.7521]], "relaxed_in": "r²SCAN+rVV10", "starting_structure": "a calculated one from the Alexandria database"}, "ground_state": {"method": "r²SCAN+rVV10", "program": "dft", "energy_above_hull_meV_per_atom": 53, "magnetic_order": "none"}, "notes_on_the_results": {"notes": ["The remaining notes are on the crystal's structure and ground state.", "The crystal's relaxation moved far from the starting structure."]}, "run_times": {"this_property": ["r²SCAN+rVV10 single point with band energies, 6 runs (11 atoms, 30 k-points): from 11 s (bands at 48 k-points) to 23 s (bands at 320 k-points) on 16 vCPUs (Intel Xeon), summing to 98 s.", "r²SCAN+rVV10 single point with band energies (11 atoms, 30 k-points, bands at 1 k-point): 8 s on 4 vCPUs (AMD EPYC).", "BoltzTraP2, band interpolation and Boltzmann transport (11 atoms, 10 bands, 679 irreducible k-points): 34 s on 4 vCPUs (AMD EPYC).", "Together these used 29 vCPU-minutes."]}}